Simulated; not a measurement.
{"material": "amorphous Hf₀.₉Be₀.₁O₁.₉ on 4H-SiC", "family": "amorphous insulators on GaN and silicon carbide", "design": {"channel": "4H-SiC", "host": "Hf", "guest": "Be", "share": 0.1, "nitrogen": 0}, "what": "one periodic stack of amorphous Hf₀.₉Be₀.₁O₁.₉ and 4H-SiC(0001), with two interfaces", "formula": "Be3Hf29C120H24O73Si120", "method": "Quenched from the melt with the learned potential PET-MAD, and partly relaxed in r²SCAN with the channel's inner planes held. The barriers use this stack's line-up, HSE06 edges for the channel, and dielectric-dependent PBE0 edges for the vibrating glass. The channel is two mirrored halves, whose backs are capped with hydrogen and face each other across a gap.", "check_against_measurements": {"summary": "Barriers for holes were compared with 18 photoemission values from three groups, mostly of simple oxides on GaN. A change of insulator within one group's values was 0.63 eV off, against 1.03 eV for predicting no change, but among the metal oxides alone it was hardly better than predicting no change. Barriers for electrons failed the same check (1.6 eV off, no better than no change), and oxynitrides, the interface's own dipole and the other properties are unchecked.", "properties": {"barrier for holes": {"bar": "missed, with an error in a change of 0.63 eV, where 0.5 was allowed and predicting no change gives 1.03", "least_change_taken_as_resolved": "0.65 eV"}}, "failed": {"barrier for electrons": "an error in a change of 1.63 eV, against a bar of 0.50 and 1.60 for predicting no change"}}, "known_limit": "Against 12 measured cases on GaN and SiC, ten of this method's conduction edges were within about 0.8 eV, as often high as low. MgO's was about 3 eV too low, and that of an oxide of Al and Ti 1.5 eV too high. So a change in the barrier for electrons between insulators was no better than predicting none.", "caveats": ["By our own rule, a cell is partly crystallised if its cations' strongest Bragg peak is over half a perfect crystal's. Glassy ones have 0.15 to 0.4 of it, and some lie between.", "The hybrid's gaps of these glasses can miss those of real films by about 2 eV either way. Silica's is 9.9 eV against a measured 8.9 (Afanas'ev and Stesmans, 2000), and MgO's barriers on GaN are 2.3 eV for holes and 0.1 for electrons, against a measured 1.2 and 2.8 (Supardan and colleagues, 2019)."], "against_photoemission": "This very pair wasn't compared. In the check's HfO₂ on 4H-SiC, the insulator's conduction edge over the channel's valence edge is 0.23 eV above one group's measured value, and the barrier for holes is 0.57 eV above one group's measured value. This design may miss by another amount.", "quench_ps": 13.8, "partly_crystallised": false, "strongest_bragg_peak_of_the_cations": 0.27, "barriers_ev": {"electrons": 0.469, "holes": 2.482}, "r2scan_gap_at_one_k_point_ev": 2.063, "largest_force_left_ev_angstrom": 0.119, "structure_from_learned_potential": {"lattice_angstrom": [[9.228, 5.328, 0.0], [-9.228, 5.328, 0.0], [0.0, 0.0, 43.199]], "sites_fractional": [["Si", 0.005, 0.5082, 0.6345], ["Si", 0.1674, 0.837, 0.6319], ["Si", 0.0013, 0.0028, 0.6339], ["Si", 0.1672, 0.3346, 0.6358], ["Si", 0.3336, 0.6735, 0.6352], ["Si", 0.332, 0.1703, 0.6342], ["Si", 0.5048, 0.504, 0.6345], ["Si", 0.6652, 0.8329, 0.6346], ["Si", 0.5057, 0.0026, 0.6344], ["Si", 0.6643, 0.3327, 0.6339], ["Si", 0.8353, 0.6717, 0.6338], ["Si", 0.8378, 0.1764, 0.6339], ["C", 0.1688, 0.6702, 0.6188], ["C", 0.3381, 0.0052, 0.6205], ["C", 0.1668, 0.1702, 0.6195], ["C", 0.3349, 0.5037, 0.6221], ["C", 0.501, 0.8351, 0.6197], ["C", 0.5, 0.3358, 0.6195], ["C", 0.6679, 0.6696, 0.6193], ["C", 0.8324, 0.0034, 0.6212], ["C", 0.6687, 0.1696, 0.6193], ["C", 0.8339, 0.5016, 0.621], ["C", 0.0003, 0.8367, 0.6187], ["C", 0.0048, 0.3401, 0.62], ["Si", 0.167, 0.6667, 0.5757], ["Si", 0.3346, 0.0013, 0.5763], ["Si", 0.1667, 0.1675, 0.5761], ["Si", 0.3334, 0.5005, 0.577], ["Si", 0.5, 0.8334, 0.5761], ["Si", 0.4999, 0.3338, 0.576], ["Si", 0.6666, 0.6672, 0.5759], ["Si", 0.8328, 0.0004, 0.5766], ["Si", 0.6668, 0.167, 0.5759], ["Si", 0.8334, 0.5001, 0.5765], ["Si", 0.9997, 0.8339, 0.5756], ["Si", 0.0012, 0.3346, 0.5762], ["C", 0.1667, 0.5, 0.5616], ["C", 0.3333, 0.8333, 0.5616], ["C", 0.1667, 1.0, 0.5616], ["C", 0.3333, 0.3333, 0.5616], ["C", 0.5, 0.6667, 0.5616], ["C", 0.5, 0.1667, 0.5616], ["C", 0.6667, 0.5, 0.5616], ["C", 0.8333, 0.8333, 0.5616], ["C", 0.6667, 1.0, 0.5616], ["C", 0.8333, 0.3333, 0.5616], ["C", 0.0, 0.6667, 0.5616], ["C", 0.0, 0.1667, 0.5616], ["Si", 0.1667, 0.5, 0.5178], ["Si", 0.3333, 0.8333, 0.5178], ["Si", 0.1667, 1.0, 0.5178], ["Si", 0.3333, 0.3333, 0.5178], ["Si", 0.5, 0.6667, 0.5178], ["Si", 0.5, 0.1667, 0.5178], ["Si", 0.6667, 0.5, 0.5178], ["Si", 0.8333, 0.8333, 0.5178], ["Si", 0.6667, 1.0, 0.5178], ["Si", 0.8333, 0.3333, 0.5178], ["Si", 0.0, 0.6667, 0.5178], ["Si", 0.0, 0.1667, 0.5178], ["C", 0.1667, 0.6667, 0.5032], ["C", 0.3333, 0.0, 0.5032], ["C", 0.1667, 0.1667, 0.5032], ["C", 0.3333, 0.5, 0.5032], ["C", 0.5, 0.8333, 0.5032], ["C", 0.5, 0.3333, 0.5032], ["C", 0.6667, 0.6667, 0.5032], ["C", 0.8333, 0.0, 0.5032], ["C", 0.6667, 0.1667, 0.5032], ["C", 0.8333, 0.5, 0.5032], ["C", 0.0, 0.8333, 0.5032], ["C", 0.0, 0.3333, 0.5032], ["Si", 0.1667, 0.6667, 0.4595], ["Si", 0.3333, 0.0, 0.4595], ["Si", 0.1667, 0.1667, 0.4595], ["Si", 0.3333, 0.5, 0.4595], ["Si", 0.5, 0.8333, 0.4595], ["Si", 0.5, 0.3333, 0.4595], ["Si", 0.6667, 0.6667, 0.4595], ["Si", 0.8333, 0.0, 0.4595], ["Si", 0.6667, 0.1667, 0.4595], ["Si", 0.8333, 0.5, 0.4595], ["Si", 0.0, 0.8333, 0.4595], ["Si", 0.0, 0.3333, 0.4595], ["C", 1.0, 0.5, 0.4451], ["C", 0.1667, 0.8333, 0.4451], ["C", 0.0, 0.0, 0.4451], ["C", 0.1667, 0.3333, 0.4451], ["C", 0.3333, 0.6667, 0.4451], ["C", 0.3333, 0.1667, 0.4451], ["C", 0.5, 0.5, 0.4451], ["C", 0.6667, 0.8333, 0.4451], ["C", 0.5, 1.0, 0.4451], ["C", 0.6667, 0.3333, 0.4451], ["C", 0.8333, 0.6667, 0.4451], ["C", 0.8333, 0.1667, 0.4451], ["Si", 1.0, 0.5, 0.4012], ["Si", 0.1667, 0.8333, 0.4012], ["Si", 0.0, 0.0, 0.4012], ["Si", 0.1667, 0.3333, 0.4012], ["Si", 0.3333, 0.6667, 0.4012], ["Si", 0.3333, 0.1667, 0.4012], ["Si", 0.5, 0.5, 0.4012], ["Si", 0.6667, 0.8333, 0.4012], ["Si", 0.5, 1.0, 0.4012], ["Si", 0.6667, 0.3333, 0.4012], ["Si", 0.8333, 0.6667, 0.4012], ["Si", 0.8333, 0.1667, 0.4012], ["C", 0.1667, 0.6667, 0.3866], ["C", 0.3333, 0.0, 0.3866], ["C", 0.1667, 0.1667, 0.3866], ["C", 0.3333, 0.5, 0.3866], ["C", 0.5, 0.8333, 0.3866], ["C", 0.5, 0.3333, 0.3866], ["C", 0.6667, 0.6667, 0.3866], ["C", 0.8333, 0.0, 0.3866], ["C", 0.6667, 0.1667, 0.3866], ["C", 0.8333, 0.5, 0.3866], ["C", 0.0, 0.8333, 0.3866], ["C", 0.0, 0.3333, 0.3866], ["H", 0.1667, 0.6667, 0.3619], ["H", 0.3333, 0.0, 0.3619], ["H", 0.1667, 0.1667, 0.3619], ["H", 0.3333, 0.5, 0.3619], ["H", 0.5, 0.8333, 0.3619], ["H", 0.5, 0.3333, 0.3619], ["H", 0.6667, 0.6667, 0.3619], ["H", 0.8333, 0.0, 0.3619], ["H", 0.6667, 0.1667, 0.3619], ["H", 0.8333, 0.5, 0.3619], ["H", 0.0, 0.8333, 0.3619], ["H", 0.0, 0.3333, 0.3619], ["Si", 0.9988, 0.5008, 0.9998], ["Si", 0.1625, 0.833, 0.9997], ["Si", 0.9992, 0.0043, 0.9988], ["Si", 0.1649, 0.3346, 0.9989], ["Si", 0.331, 0.6732, 0.9966], ["Si", 0.3296, 0.1674, 0.9995], ["Si", 0.4995, 0.5037, 0.9991], ["Si", 0.6672, 0.8372, 0.9983], ["Si", 0.4995, 0.0022, 0.9989], ["Si", 0.6664, 0.3358, 0.0002], ["Si", 0.8321, 0.6663, 0.9998], ["Si", 0.8338, 0.1699, 0.0012], ["C", 0.166, 0.6685, 0.0141], ["C", 0.3319, 0.0004, 0.0133], ["C", 0.1657, 0.1687, 0.0145], ["C", 0.3322, 0.5053, 0.0122], ["C", 0.499, 0.8352, 0.0131], ["C", 0.4979, 0.3351, 0.0143], ["C", 0.666, 0.6697, 0.0134], ["C", 0.8325, 0.0014, 0.0145], ["C", 0.6644, 0.1674, 0.0143], ["C", 0.8324, 0.5003, 0.015], ["C", 0.9986, 0.8362, 0.0138], ["C", 0.0002, 0.3357, 0.0146], ["Si", 0.1669, 0.667, 0.0578], ["Si", 0.3332, 1.0, 0.0578], ["Si", 0.1665, 0.167, 0.058], ["Si", 0.3331, 0.5014, 0.0571], ["Si", 0.4996, 0.8334, 0.0575], ["Si", 0.4995, 0.3338, 0.058], ["Si", 0.6665, 0.6673, 0.0576], ["Si", 0.8332, 0.9999, 0.058], ["Si", 0.6659, 0.1665, 0.0582], ["Si", 0.8332, 0.5, 0.0583], ["Si", 0.9998, 0.834, 0.0578], ["Si", 0.0003, 0.3338, 0.0582], ["C", 0.1667, 0.5, 0.0727], ["C", 0.3333, 0.8333, 0.0727], ["C", 0.1667, 1.0, 0.0727], ["C", 0.3333, 0.3333, 0.0727], ["C", 0.5, 0.6667, 0.0727], ["C", 0.5, 0.1667, 0.0727], ["C", 0.6667, 0.5, 0.0727], ["C", 0.8333, 0.8333, 0.0727], ["C", 0.6667, 1.0, 0.0727], ["C", 0.8333, 0.3333, 0.0727], ["C", 0.0, 0.6667, 0.0727], ["C", 0.0, 0.1667, 0.0727], ["Si", 0.1667, 0.5, 0.1166], ["Si", 0.3333, 0.8333, 0.1166], ["Si", 0.1667, 1.0, 0.1166], ["Si", 0.3333, 0.3333, 0.1166], ["Si", 0.5, 0.6667, 0.1166], ["Si", 0.5, 0.1667, 0.1166], ["Si", 0.6667, 0.5, 0.1166], ["Si", 0.8333, 0.8333, 0.1166], ["Si", 0.6667, 1.0, 0.1166], ["Si", 0.8333, 0.3333, 0.1166], ["Si", 0.0, 0.6667, 0.1166], ["Si", 0.0, 0.1667, 0.1166], ["C", 0.1667, 0.6667, 0.1312], ["C", 0.3333, 0.0, 0.1312], ["C", 0.1667, 0.1667, 0.1312], ["C", 0.3333, 0.5, 0.1312], ["C", 0.5, 0.8333, 0.1312], ["C", 0.5, 0.3333, 0.1312], ["C", 0.6667, 0.6667, 0.1312], ["C", 0.8333, 0.0, 0.1312], ["C", 0.6667, 0.1667, 0.1312], ["C", 0.8333, 0.5, 0.1312], ["C", 0.0, 0.8333, 0.1312], ["C", 0.0, 0.3333, 0.1312], ["Si", 0.1667, 0.6667, 0.1749], ["Si", 0.3333, 0.0, 0.1749], ["Si", 0.1667, 0.1667, 0.1749], ["Si", 0.3333, 0.5, 0.1749], ["Si", 0.5, 0.8333, 0.1749], ["Si", 0.5, 0.3333, 0.1749], ["Si", 0.6667, 0.6667, 0.1749], ["Si", 0.8333, 0.0, 0.1749], ["Si", 0.6667, 0.1667, 0.1749], ["Si", 0.8333, 0.5, 0.1749], ["Si", 0.0, 0.8333, 0.1749], ["Si", 0.0, 0.3333, 0.1749], ["C", 1.0, 0.5, 0.1893], ["C", 0.1667, 0.8333, 0.1893], ["C", 0.0, 0.0, 0.1893], ["C", 0.1667, 0.3333, 0.1893], ["C", 0.3333, 0.6667, 0.1893], ["C", 0.3333, 0.1667, 0.1893], ["C", 0.5, 0.5, 0.1893], ["C", 0.6667, 0.8333, 0.1893], ["C", 0.5, 1.0, 0.1893], ["C", 0.6667, 0.3333, 0.1893], ["C", 0.8333, 0.6667, 0.1893], ["C", 0.8333, 0.1667, 0.1893], ["Si", 1.0, 0.5, 0.2331], ["Si", 0.1667, 0.8333, 0.2331], ["Si", 0.0, 0.0, 0.2331], ["Si", 0.1667, 0.3333, 0.2331], ["Si", 0.3333, 0.6667, 0.2331], ["Si", 0.3333, 0.1667, 0.2331], ["Si", 0.5, 0.5, 0.2331], ["Si", 0.6667, 0.8333, 0.2331], ["Si", 0.5, 1.0, 0.2331], ["Si", 0.6667, 0.3333, 0.2331], ["Si", 0.8333, 0.6667, 0.2331], ["Si", 0.8333, 0.1667, 0.2331], ["C", 0.1667, 0.6667, 0.2477], ["C", 0.3333, 0.0, 0.2477], ["C", 0.1667, 0.1667, 0.2477], ["C", 0.3333, 0.5, 0.2477], ["C", 0.5, 0.8333, 0.2477], ["C", 0.5, 0.3333, 0.2477], ["C", 0.6667, 0.6667, 0.2477], ["C", 0.8333, 0.0, 0.2477], ["C", 0.6667, 0.1667, 0.2477], ["C", 0.8333, 0.5, 0.2477], ["C", 0.0, 0.8333, 0.2477], ["C", 0.0, 0.3333, 0.2477], ["H", 0.1667, 0.6667, 0.2725], ["H", 0.3333, 0.0, 0.2725], ["H", 0.1667, 0.1667, 0.2725], ["H", 0.3333, 0.5, 0.2725], ["H", 0.5, 0.8333, 0.2725], ["H", 0.5, 0.3333, 0.2725], ["H", 0.6667, 0.6667, 0.2725], ["H", 0.8333, 0.0, 0.2725], ["H", 0.6667, 0.1667, 0.2725], ["H", 0.8333, 0.5, 0.2725], ["H", 0.0, 0.8333, 0.2725], ["H", 0.0, 0.3333, 0.2725], ["O", 0.0907, 0.3609, 0.898], ["Hf", 0.8245, 0.4939, 0.7573], ["Hf", 0.4985, 0.3348, 0.94], ["O", 0.4886, 0.6194, 0.8857], ["Hf", 0.7068, 0.688, 0.7042], ["Be", 0.4679, 0.5814, 0.7634], ["O", 0.0019, 0.0197, 0.9611], ["Hf", 0.13, 0.6043, 0.8254], ["O", 0.1586, 0.8253, 0.961], ["O", 0.69, 0.3327, 0.7903], ["O", 0.168, 0.8925, 0.7793], ["Hf", 0.6821, 0.1675, 0.7026], ["O", 0.3737, 0.0608, 0.9004], ["O", 0.8745, 0.1062, 0.9068], ["O", 0.5305, 0.4956, 0.7829], ["O", 0.0087, 0.0105, 0.6711], ["O", 0.1079, 0.7688, 0.8375], ["O", 0.3337, 0.1852, 0.7895], ["O", 0.3261, 0.1838, 0.6721], ["O", 0.6414, 0.3085, 0.672], ["Hf", 0.9778, 0.845, 0.7617], ["O", 0.5026, 0.4977, 0.9608], ["O", 0.8262, 0.6537, 0.7832], ["O", 0.8408, 0.3448, 0.7262], ["O", 0.6725, 0.9991, 0.726], ["O", 0.9686, 0.6742, 0.7335], ["O", 0.3362, 0.6962, 0.6732], ["O", 0.8272, 0.7644, 0.8491], ["O", 0.0949, 0.0296, 0.898], ["Be", 0.4754, 0.7507, 0.8683], ["O", 0.8439, 0.8667, 0.7288], ["O", 0.15, 0.9443, 0.7218], ["Be", 0.2192, 0.5686, 0.7638], ["O", 0.575, 0.4011, 0.897], ["O", 0.8381, 0.6595, 0.9626], ["O", 0.8309, 0.6805, 0.6711], ["O", 0.2734, 0.6888, 0.7902], ["O", 0.2775, 0.4589, 0.7693], ["Hf", 0.2795, 0.9723, 0.8185], ["Hf", 0.4932, 0.817, 0.7049], ["Hf", 0.0171, 0.8393, 0.8736], ["O", 0.1628, 0.8316, 0.6688], ["O", 0.6161, 0.5153, 0.8388], ["O", 0.2687, 0.3275, 0.8388], ["O", 0.5233, 0.1805, 0.7252], ["O", 0.6763, 0.1738, 0.9073], ["O", 0.1549, 0.3247, 0.9615], ["O", 0.5544, 0.7401, 0.7792], ["O", 0.8292, 0.1688, 0.9634], ["O", 0.5107, 0.6548, 0.7249], ["Hf", 0.4938, 0.3346, 0.7015], ["O", 0.4438, 0.1747, 0.8439], ["O", 0.6483, 0.8112, 0.6732], ["Hf", 0.1923, 0.2684, 0.7905], ["O", 0.9919, 0.3981, 0.8428], ["O", 0.89, 0.4786, 0.9003], ["Hf", 0.8817, 0.3033, 0.887], ["O", 0.4932, 0.8797, 0.8968], ["Hf", 0.3207, 0.8496, 0.9319], ["Hf", 0.1219, 0.1175, 0.7076], ["O", 0.9848, 0.224, 0.79], ["Hf", 0.5342, 0.0699, 0.8736], ["Hf", 0.1499, 0.7399, 0.7078], ["Hf", 0.6681, 0.6007, 0.8823], ["Hf", 0.5124, 0.8784, 0.8014], ["O", 0.8492, 0.8978, 0.7894], ["O", 0.0766, 0.0816, 0.7598], ["Hf", 0.2769, 0.4534, 0.876], ["O", 0.3495, 0.8666, 0.7259], ["O", 0.8458, 0.2101, 0.6716], ["Hf", 0.2867, 0.1601, 0.8766], ["O", 0.4152, 0.9158, 0.8393], ["O", 0.8588, 0.7151, 0.9043], ["O", 0.6693, 0.8538, 0.9603], ["O", 0.9839, 0.1888, 0.7229], ["O", 0.5807, 0.7981, 0.8375], ["O", 0.2873, 0.6271, 0.8554], ["O", 0.9998, 0.508, 0.9622], ["Hf", 0.6908, 0.7077, 0.8104], ["O", 0.7106, 0.062, 0.7897], ["Hf", 0.3356, 0.0524, 0.7495], ["Hf", 0.8494, 0.043, 0.7588], ["O", 0.5237, 0.5028, 0.6727], ["Hf", 0.6956, 0.0212, 0.9349], ["Hf", 0.84, 0.2755, 0.8092], ["O", 0.6578, 0.3341, 0.9622], ["Hf", 0.0305, 0.3806, 0.7035], ["O", 0.294, 0.3051, 0.9065], ["O", 0.3304, 0.1695, 0.9613], ["O", 0.9744, 0.4841, 0.7875], ["O", 0.0238, 0.5243, 0.6729], ["O", 0.1548, 0.3265, 0.6746], ["O", 0.6693, 0.4978, 0.7252], ["Hf", 0.9663, 0.6329, 0.9334], ["O", 0.3199, 0.2435, 0.7292], ["O", 0.1571, 0.5584, 0.7295], ["O", 0.1377, 0.771, 0.903], ["O", 0.7275, 0.1964, 0.849], ["Hf", 0.0704, 0.1734, 0.9291], ["O", 0.1512, 0.0244, 0.8428], ["O", 0.4993, 0.9982, 0.9592], ["Hf", 0.5283, 0.3452, 0.8104], ["O", 0.3279, 0.6999, 0.9582], ["O", 0.5328, 0.0018, 0.6725], ["O", 0.4384, 0.0114, 0.7838]]}, "structure_after_r2scan": {"lattice_angstrom": [[9.228, 5.328, 0.0], [-9.228, 5.328, 0.0], [0.0, 0.0, 43.199]], "sites_fractional": [["Si", 0.0044, 0.5047, 0.6348], ["Si", 0.1668, 0.8337, 0.6322], ["Si", 0.0005, 0.9988, 0.6341], ["Si", 0.1672, 0.3311, 0.6357], ["Si", 0.3323, 0.6696, 0.6353], ["Si", 0.3306, 0.1659, 0.6346], ["Si", 0.5045, 0.5, 0.635], ["Si", 0.6651, 0.829, 0.6347], ["Si", 0.5049, 0.9983, 0.6346], ["Si", 0.6634, 0.3286, 0.6345], ["Si", 0.8356, 0.6682, 0.634], ["Si", 0.8375, 0.1725, 0.6341], ["C", 0.1679, 0.6671, 0.619], ["C", 0.3376, 0.002, 0.6207], ["C", 0.1663, 0.1666, 0.6197], ["C", 0.3351, 0.5008, 0.6224], ["C", 0.5004, 0.8315, 0.62], ["C", 0.4992, 0.332, 0.62], ["C", 0.6678, 0.6661, 0.6196], ["C", 0.8321, 0.0002, 0.6214], ["C", 0.6683, 0.1662, 0.6197], ["C", 0.8332, 0.498, 0.6213], ["C", 0.0001, 0.8336, 0.6188], ["C", 0.0044, 0.337, 0.6202], ["Si", 0.1668, 0.6662, 0.5758], ["Si", 0.3346, 0.0008, 0.5764], ["Si", 0.1666, 0.1668, 0.5761], ["Si", 0.3335, 0.5001, 0.577], ["Si", 0.4999, 0.8328, 0.5762], ["Si", 0.4997, 0.333, 0.5762], ["Si", 0.6666, 0.6665, 0.5761], ["Si", 0.8326, 0.9998, 0.5766], ["Si", 0.6667, 0.1664, 0.576], ["Si", 0.8332, 0.4993, 0.5766], ["Si", 0.9996, 0.8333, 0.5757], ["Si", 0.0011, 0.3342, 0.5763], ["C", 0.1667, 0.5, 0.5616], ["C", 0.3333, 0.8333, 0.5616], ["C", 0.1667, 1.0, 0.5616], ["C", 0.3333, 0.3333, 0.5616], ["C", 0.5, 0.6667, 0.5616], ["C", 0.5, 0.1667, 0.5616], ["C", 0.6667, 0.5, 0.5616], ["C", 0.8333, 0.8333, 0.5616], ["C", 0.6667, 1.0, 0.5616], ["C", 0.8333, 0.3333, 0.5616], ["C", 0.0, 0.6667, 0.5616], ["C", 0.0, 0.1667, 0.5616], ["Si", 0.1667, 0.5, 0.5178], ["Si", 0.3333, 0.8333, 0.5178], ["Si", 0.1667, 1.0, 0.5178], ["Si", 0.3333, 0.3333, 0.5178], ["Si", 0.5, 0.6667, 0.5178], ["Si", 0.5, 0.1667, 0.5178], ["Si", 0.6667, 0.5, 0.5178], ["Si", 0.8333, 0.8333, 0.5178], ["Si", 0.6667, 1.0, 0.5178], ["Si", 0.8333, 0.3333, 0.5178], ["Si", 0.0, 0.6667, 0.5178], ["Si", 0.0, 0.1667, 0.5178], ["C", 0.1667, 0.6667, 0.5032], ["C", 0.3333, 0.0, 0.5032], ["C", 0.1667, 0.1667, 0.5032], ["C", 0.3333, 0.5, 0.5032], ["C", 0.5, 0.8333, 0.5032], ["C", 0.5, 0.3333, 0.5032], ["C", 0.6667, 0.6667, 0.5032], ["C", 0.8333, 0.0, 0.5032], ["C", 0.6667, 0.1667, 0.5032], ["C", 0.8333, 0.5, 0.5032], ["C", 0.0, 0.8333, 0.5032], ["C", 0.0, 0.3333, 0.5032], ["Si", 0.1667, 0.6667, 0.4595], ["Si", 0.3333, 0.0, 0.4595], ["Si", 0.1667, 0.1667, 0.4595], ["Si", 0.3333, 0.5, 0.4595], ["Si", 0.5, 0.8333, 0.4595], ["Si", 0.5, 0.3333, 0.4595], ["Si", 0.6667, 0.6667, 0.4595], ["Si", 0.8333, 0.0, 0.4595], ["Si", 0.6667, 0.1667, 0.4595], ["Si", 0.8333, 0.5, 0.4595], ["Si", 0.0, 0.8333, 0.4595], ["Si", 0.0, 0.3333, 0.4595], ["C", 1.0, 0.5, 0.4451], ["C", 0.1667, 0.8333, 0.4451], ["C", 0.0, 0.0, 0.4451], ["C", 0.1667, 0.3333, 0.4451], ["C", 0.3333, 0.6667, 0.4451], ["C", 0.3333, 0.1667, 0.4451], ["C", 0.5, 0.5, 0.4451], ["C", 0.6667, 0.8333, 0.4451], ["C", 0.5, 1.0, 0.4451], ["C", 0.6667, 0.3333, 0.4451], ["C", 0.8333, 0.6667, 0.4451], ["C", 0.8333, 0.1667, 0.4451], ["Si", 1.0, 0.5, 0.4012], ["Si", 0.1667, 0.8333, 0.4012], ["Si", 0.0, 0.0, 0.4012], ["Si", 0.1667, 0.3333, 0.4012], ["Si", 0.3333, 0.6667, 0.4012], ["Si", 0.3333, 0.1667, 0.4012], ["Si", 0.5, 0.5, 0.4012], ["Si", 0.6667, 0.8333, 0.4012], ["Si", 0.5, 1.0, 0.4012], ["Si", 0.6667, 0.3333, 0.4012], ["Si", 0.8333, 0.6667, 0.4012], ["Si", 0.8333, 0.1667, 0.4012], ["C", 0.1667, 0.6667, 0.3866], ["C", 0.3333, 0.0, 0.3866], ["C", 0.1667, 0.1667, 0.3866], ["C", 0.3333, 0.5, 0.3866], ["C", 0.5, 0.8333, 0.3866], ["C", 0.5, 0.3333, 0.3866], ["C", 0.6667, 0.6667, 0.3866], ["C", 0.8333, 0.0, 0.3866], ["C", 0.6667, 0.1667, 0.3866], ["C", 0.8333, 0.5, 0.3866], ["C", 0.0, 0.8333, 0.3866], ["C", 0.0, 0.3333, 0.3866], ["H", 0.1667, 0.6667, 0.3619], ["H", 0.3333, 0.0, 0.3619], ["H", 0.1667, 0.1667, 0.3619], ["H", 0.3333, 0.5, 0.3619], ["H", 0.5, 0.8333, 0.3619], ["H", 0.5, 0.3333, 0.3619], ["H", 0.6667, 0.6667, 0.3619], ["H", 0.8333, 0.0, 0.3619], ["H", 0.6667, 0.1667, 0.3619], ["H", 0.8333, 0.5, 0.3619], ["H", 0.0, 0.8333, 0.3619], ["H", 0.0, 0.3333, 0.3619], ["Si", 0.9987, 0.4981, 0.0007], ["Si", 0.1631, 0.8304, 1.0], ["Si", 0.9987, 0.0012, 0.9995], ["Si", 0.164, 0.331, 0.999], ["Si", 0.331, 0.6698, 0.9976], ["Si", 0.3293, 0.1652, 0.9999], ["Si", 0.4994, 0.5006, 0.9995], ["Si", 0.6669, 0.834, 0.9993], ["Si", 0.4995, 0.9992, 0.9993], ["Si", 0.6655, 0.3328, 0.0008], ["Si", 0.8328, 0.6638, 1.0], ["Si", 0.8324, 0.1668, 0.0019], ["C", 0.1659, 0.6663, 0.0145], ["C", 0.332, 0.9985, 0.0133], ["C", 0.1654, 0.1663, 0.0147], ["C", 0.3317, 0.5019, 0.0123], ["C", 0.4989, 0.8328, 0.0136], ["C", 0.4974, 0.3327, 0.0147], ["C", 0.6663, 0.6668, 0.0135], ["C", 0.8324, 0.9991, 0.0149], ["C", 0.6637, 0.1652, 0.0147], ["C", 0.8319, 0.4979, 0.0152], ["C", 0.9989, 0.8337, 0.0139], ["C", 0.9999, 0.3329, 0.0148], ["Si", 0.1669, 0.6666, 0.058], ["Si", 0.3332, 0.9996, 0.0578], ["Si", 0.1664, 0.1666, 0.0581], ["Si", 0.3329, 0.5006, 0.0573], ["Si", 0.4995, 0.833, 0.0577], ["Si", 0.4993, 0.3332, 0.0582], ["Si", 0.6666, 0.6667, 0.0577], ["Si", 0.8332, 0.9995, 0.0582], ["Si", 0.6656, 0.166, 0.0583], ["Si", 0.8329, 0.4994, 0.0584], ["Si", 0.9999, 0.8335, 0.0579], ["Si", 0.0002, 0.3332, 0.0583], ["C", 0.1667, 0.5, 0.0727], ["C", 0.3333, 0.8333, 0.0727], ["C", 0.1667, 1.0, 0.0727], ["C", 0.3333, 0.3333, 0.0727], ["C", 0.5, 0.6667, 0.0727], ["C", 0.5, 0.1667, 0.0727], ["C", 0.6667, 0.5, 0.0727], ["C", 0.8333, 0.8333, 0.0727], ["C", 0.6667, 1.0, 0.0727], ["C", 0.8333, 0.3333, 0.0727], ["C", 0.0, 0.6667, 0.0727], ["C", 0.0, 0.1667, 0.0727], ["Si", 0.1667, 0.5, 0.1166], ["Si", 0.3333, 0.8333, 0.1166], ["Si", 0.1667, 1.0, 0.1166], ["Si", 0.3333, 0.3333, 0.1166], ["Si", 0.5, 0.6667, 0.1166], ["Si", 0.5, 0.1667, 0.1166], ["Si", 0.6667, 0.5, 0.1166], ["Si", 0.8333, 0.8333, 0.1166], ["Si", 0.6667, 1.0, 0.1166], ["Si", 0.8333, 0.3333, 0.1166], ["Si", 0.0, 0.6667, 0.1166], ["Si", 0.0, 0.1667, 0.1166], ["C", 0.1667, 0.6667, 0.1312], ["C", 0.3333, 0.0, 0.1312], ["C", 0.1667, 0.1667, 0.1312], ["C", 0.3333, 0.5, 0.1312], ["C", 0.5, 0.8333, 0.1312], ["C", 0.5, 0.3333, 0.1312], ["C", 0.6667, 0.6667, 0.1312], ["C", 0.8333, 0.0, 0.1312], ["C", 0.6667, 0.1667, 0.1312], ["C", 0.8333, 0.5, 0.1312], ["C", 0.0, 0.8333, 0.1312], ["C", 0.0, 0.3333, 0.1312], ["Si", 0.1667, 0.6667, 0.1749], ["Si", 0.3333, 0.0, 0.1749], ["Si", 0.1667, 0.1667, 0.1749], ["Si", 0.3333, 0.5, 0.1749], ["Si", 0.5, 0.8333, 0.1749], ["Si", 0.5, 0.3333, 0.1749], ["Si", 0.6667, 0.6667, 0.1749], ["Si", 0.8333, 0.0, 0.1749], ["Si", 0.6667, 0.1667, 0.1749], ["Si", 0.8333, 0.5, 0.1749], ["Si", 0.0, 0.8333, 0.1749], ["Si", 0.0, 0.3333, 0.1749], ["C", 1.0, 0.5, 0.1893], ["C", 0.1667, 0.8333, 0.1893], ["C", 0.0, 0.0, 0.1893], ["C", 0.1667, 0.3333, 0.1893], ["C", 0.3333, 0.6667, 0.1893], ["C", 0.3333, 0.1667, 0.1893], ["C", 0.5, 0.5, 0.1893], ["C", 0.6667, 0.8333, 0.1893], ["C", 0.5, 1.0, 0.1893], ["C", 0.6667, 0.3333, 0.1893], ["C", 0.8333, 0.6667, 0.1893], ["C", 0.8333, 0.1667, 0.1893], ["Si", 1.0, 0.5, 0.2331], ["Si", 0.1667, 0.8333, 0.2331], ["Si", 0.0, 0.0, 0.2331], ["Si", 0.1667, 0.3333, 0.2331], ["Si", 0.3333, 0.6667, 0.2331], ["Si", 0.3333, 0.1667, 0.2331], ["Si", 0.5, 0.5, 0.2331], ["Si", 0.6667, 0.8333, 0.2331], ["Si", 0.5, 1.0, 0.2331], ["Si", 0.6667, 0.3333, 0.2331], ["Si", 0.8333, 0.6667, 0.2331], ["Si", 0.8333, 0.1667, 0.2331], ["C", 0.1667, 0.6667, 0.2477], ["C", 0.3333, 0.0, 0.2477], ["C", 0.1667, 0.1667, 0.2477], ["C", 0.3333, 0.5, 0.2477], ["C", 0.5, 0.8333, 0.2477], ["C", 0.5, 0.3333, 0.2477], ["C", 0.6667, 0.6667, 0.2477], ["C", 0.8333, 0.0, 0.2477], ["C", 0.6667, 0.1667, 0.2477], ["C", 0.8333, 0.5, 0.2477], ["C", 0.0, 0.8333, 0.2477], ["C", 0.0, 0.3333, 0.2477], ["H", 0.1667, 0.6667, 0.2725], ["H", 0.3333, 0.0, 0.2725], ["H", 0.1667, 0.1667, 0.2725], ["H", 0.3333, 0.5, 0.2725], ["H", 0.5, 0.8333, 0.2725], ["H", 0.5, 0.3333, 0.2725], ["H", 0.6667, 0.6667, 0.2725], ["H", 0.8333, 0.0, 0.2725], ["H", 0.6667, 0.1667, 0.2725], ["H", 0.8333, 0.5, 0.2725], ["H", 0.0, 0.8333, 0.2725], ["H", 0.0, 0.3333, 0.2725], ["O", 0.0986, 0.3438, 0.8963], ["Hf", 0.8262, 0.48, 0.757], ["Hf", 0.4985, 0.3314, 0.9399], ["O", 0.4891, 0.6036, 0.8854], ["Hf", 0.7049, 0.6768, 0.7037], ["Be", 0.4705, 0.5691, 0.7631], ["O", 0.0019, 0.0141, 0.9618], ["Hf", 0.1328, 0.5893, 0.8244], ["O", 0.1627, 0.8215, 0.9612], ["O", 0.6947, 0.3204, 0.7908], ["O", 0.1682, 0.8767, 0.7793], ["Hf", 0.6801, 0.1565, 0.7026], ["O", 0.3807, 0.0488, 0.9007], ["O", 0.882, 0.0984, 0.9087], ["O", 0.5306, 0.4794, 0.7827], ["O", 0.0052, 0.002, 0.6714], ["O", 0.1113, 0.7519, 0.8378], ["O", 0.3356, 0.1649, 0.7894], ["O", 0.3229, 0.176, 0.6729], ["O", 0.6399, 0.3011, 0.6727], ["Hf", 0.9799, 0.8301, 0.7608], ["O", 0.5025, 0.4919, 0.9613], ["O", 0.8307, 0.6396, 0.7833], ["O", 0.8401, 0.3294, 0.7269], ["O", 0.6701, 0.9885, 0.7263], ["O", 0.9723, 0.6592, 0.7333], ["O", 0.3309, 0.6892, 0.6735], ["O", 0.8307, 0.7529, 0.8487], ["O", 0.101, 0.0164, 0.8984], ["Be", 0.477, 0.7352, 0.8683], ["O", 0.8412, 0.8515, 0.7292], ["O", 0.1502, 0.9315, 0.7219], ["Be", 0.2232, 0.5573, 0.7626], ["O", 0.5872, 0.3965, 0.8976], ["O", 0.8417, 0.6552, 0.9628], ["O", 0.8333, 0.6742, 0.6715], ["O", 0.28, 0.6758, 0.7898], ["O", 0.2838, 0.4515, 0.7683], ["Hf", 0.2828, 0.9569, 0.8178], ["Hf", 0.4932, 0.8069, 0.7047], ["Hf", 0.0213, 0.8254, 0.8733], ["O", 0.1626, 0.8294, 0.6691], ["O", 0.6238, 0.4999, 0.8383], ["O", 0.2751, 0.3152, 0.8359], ["O", 0.5234, 0.1721, 0.7255], ["O", 0.6805, 0.162, 0.9066], ["O", 0.1543, 0.3173, 0.9615], ["O", 0.5618, 0.7271, 0.7787], ["O", 0.8227, 0.1621, 0.9643], ["O", 0.5096, 0.6451, 0.7248], ["Hf", 0.4923, 0.326, 0.7021], ["O", 0.4502, 0.1624, 0.844], ["O", 0.6476, 0.8043, 0.6733], ["Hf", 0.2002, 0.2559, 0.7873], ["O", 0.9949, 0.3864, 0.8425], ["O", 0.9003, 0.4637, 0.9016], ["Hf", 0.8882, 0.2901, 0.8867], ["O", 0.4976, 0.8662, 0.8964], ["Hf", 0.3242, 0.8424, 0.9325], ["Hf", 0.1252, 0.1054, 0.7072], ["O", 0.9925, 0.2119, 0.7902], ["Hf", 0.5406, 0.0562, 0.8731], ["Hf", 0.1488, 0.7225, 0.7058], ["Hf", 0.6715, 0.5902, 0.8812], ["Hf", 0.5143, 0.8611, 0.8009], ["O", 0.8554, 0.8853, 0.7898], ["O", 0.076, 0.0646, 0.7593], ["Hf", 0.2815, 0.4375, 0.8735], ["O", 0.3465, 0.8504, 0.7261], ["O", 0.8463, 0.2027, 0.6721], ["Hf", 0.292, 0.1442, 0.8767], ["O", 0.4191, 0.9018, 0.8387], ["O", 0.8609, 0.7008, 0.9036], ["O", 0.6694, 0.8483, 0.9614], ["O", 0.9902, 0.1802, 0.7236], ["O", 0.5814, 0.7806, 0.8373], ["O", 0.2886, 0.6122, 0.8549], ["O", 0.0014, 0.5036, 0.9632], ["Hf", 0.697, 0.6939, 0.8099], ["O", 0.7159, 0.047, 0.7903], ["Hf", 0.3371, 0.0337, 0.749], ["Hf", 0.8517, 0.0282, 0.759], ["O", 0.5238, 0.496, 0.6733], ["Hf", 0.6996, 0.014, 0.9357], ["Hf", 0.8447, 0.2614, 0.8088], ["O", 0.6542, 0.3287, 0.9629], ["Hf", 0.0292, 0.3667, 0.7031], ["O", 0.3051, 0.2954, 0.9057], ["O", 0.3288, 0.168, 0.9615], ["O", 0.9775, 0.4714, 0.7871], ["O", 0.0239, 0.5183, 0.6734], ["O", 0.1562, 0.3207, 0.6744], ["O", 0.6686, 0.4885, 0.7257], ["Hf", 0.9683, 0.6245, 0.934], ["O", 0.319, 0.2341, 0.7306], ["O", 0.1569, 0.5439, 0.7291], ["O", 0.1397, 0.7608, 0.9033], ["O", 0.7345, 0.1804, 0.8487], ["Hf", 0.0806, 0.1646, 0.9295], ["O", 0.1576, 0.0081, 0.8433], ["O", 0.4994, 0.9929, 0.9596], ["Hf", 0.53, 0.3302, 0.8101], ["O", 0.3293, 0.695, 0.9593], ["O", 0.5307, 0.9941, 0.6728], ["O", 0.4411, 0.994, 0.783]]}, "definitions": "The barrier for holes is the channel's valence edge less the insulator's, and that for electrons is the insulator's conduction edge less the channel's. By our own rule, the glass's valence edge passes over one filled level for every 20 anions, which in oxides usually puts it 0.2 to 0.7 eV under the highest, and with nitrogen can put it further. Its conduction edge passes over up to as many empty levels that are spread over fewer than ten atoms.", "run_times": ["r²SCAN and HSE06 on the channel's crystal (8 atoms): 8 s on 16 vCPUs (Intel Xeon).", "melt, quench and vibrations of the glass with PET-MAD, 6 runs (104 atoms): 2,281 to 2,843 s each on 4 vCPUs (AMD EPYC).", "r²SCAN relaxation of the glass in the DFT code, 6 runs (104 atoms): 133 to 531 s each on 16 vCPUs (AMD EPYC).", "levels of the glass in the DFT code, once with HSE06 and twice with dielectric-dependent PBE0, 6 runs (104 atoms): 481 to 760 s each on 16 vCPUs (AMD EPYC).", "melt and quench of the insulator on the channel with PET-MAD, 10 runs (273 atoms): 1,075 to 2,692 s each on 16 vCPUs (AMD EPYC).", "r²SCAN relaxation of the stack in the DFT code, 10 runs (369 atoms): 225 to 650 s each on 16 vCPUs (AMD EPYC, Intel Xeon)."]}